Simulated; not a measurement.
{"formula": "Ti3MnB4", "space_group": "Pmmm", "property": "orbital make-up of the electronic states", "method": {"name": "r²SCAN, with Löwdin's projections of the states", "program": "our DFT code", "known_error": "In our tests on 61 crystals, our DFT code and VASP agreed within 0.05 eV on a centre and 1 point on a share nine times in ten, but another choice of orbitals often changes a share by 10 to 60% of itself, and typically moves a centre by 0.1 eV, or by 0.3 for an early metal's d and 0.7 for a metal's p."}, "notes": ["Our DFT code projects the states on free atoms' orbitals, made orthogonal by Löwdin's method, and our own script averages over energy, so counts and shares are approximate.", "A shell's centre is the mean energy of the middle 80% of its filled states, over all its element's atoms, and its marks are the means around their 10% and 90% points. Its count includes its share of the bonds, so a formally empty shell has one too.", "Energies are from the Fermi level, and states are counted down to −12 eV, or −17 for Ti 3d and B 2p. A shell may have gaps between its marks, so its centre is a mean and needn't be a level. Weight in a distant band can pull a mark far out, and the centre too.", "Densities of states are of both spins, and are converged to about 5%, except beside narrow peaks and in dips. Those at the Fermi level are averaged over about 0.1 eV, so beside a steep edge they take in its tail.", "The rest of the states lies in shells that aren't named, such as most elements' outer s, or in no orbital, as between the atoms. Most metals' empty p shells aren't projected on, so their neighbours' counts and shares take in part of that weight.", "The remaining notes are on the crystal's structure and ground state.", "r²SCAN can give a metal moments that are too large, or that the real one lacks, and can choose the wrong order."], "caution": "The crystal's structure or ground state is in some doubt; see the notes after the results.", "values": {"filled_shells": {"Ti 3d": {"electrons_per_atom": 2.9, "centre_eV": -2.31, "lower_mark_eV": -6.3, "upper_mark_eV": -0.6}, "Mn 3d": {"electrons_per_atom": 5.9, "centre_eV": -1.56, "lower_mark_eV": -2.9, "upper_mark_eV": -0.5}, "B 2p": {"electrons_per_atom": 2.6, "centre_eV": -4.25, "lower_mark_eV": -8.8, "upper_mark_eV": -1.7}}, "states_at_the_fermi_level_per_eV_per_atom": 0.25, "mean_states_per_eV_per_atom_in_ranges_from_the_fermi_level": {"−1.5 to 0 eV": 0.61, "−0.3 to 0 eV": 0.34, "0 to 0.3 eV": 0.19, "0 to 1.5 eV": 0.34}, "shares_at_the_fermi_level_percent": {"Ti 3d": 51, "Mn 3d": 35, "B 2p": 11, "the rest": 3}, "states_at_the_fermi_level_per_eV_per_atom_of_its_element": {"Ti 3d": 0.35, "Mn 3d": 0.71, "B 2p": 0.057}}, "structure": {"cell": {"a": 3.017, "b": 3.164, "c": 8.154}, "sites": [["Ti", "1a", 0, 0, 0], ["Ti", "2s", 0.5, 0, 0.3203], ["Mn", "1g", 0, 0.5, 0.5], ["B", "2r", 0, 0.5, 0.2193], ["B", "2t", 0.5, 0.5, 0.1076]], "relaxed_in": "r²SCAN", "starting_structure": "a calculated one, made by putting other elements into a structure from the Materials Project or the Crystallography Open Database and relaxing it with the learned potential PET-OMat"}, "ground_state": {"method": "r²SCAN", "program": "our DFT code", "energy_above_hull_meV_per_atom": 17, "magnetic_order": "antiferromagnetic", "kind_of_order_is_decided_in_this_method": false}, "notes_on_the_results": {"notes": ["Within 1.5 eV of the Fermi level the density of states, per eV and atom and averaged over about 0.1 eV, is highest (0.84) at −1.15 eV. Within 1.5 eV of the Fermi level it is lowest (0.16) at +0.15 eV.", "The remaining notes are on the crystal's structure and ground state.", "The magnetic order is undecided, since the lowest states are too close to rank with confidence."]}, "run_times": {"this_property": ["Our DFT code, r²SCAN single point with density of states (16 atoms, 396 k-points, 1,848-point k-mesh for the density of states, spin-polarised): 41 s on 16 vCPUs (AMD EPYC)."]}}